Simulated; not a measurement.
{"formula": "SrRhIrGa2", "space_group": "I-4m2", "property": "plasma frequency and Fermi velocity", "method": {"name": "r²SCAN", "program": "The DFT code and BoltzTraP2 26.3.1", "known_error": "In our tests on 28 metals, its plasma frequencies missed the measured ones by 13% in the median and were mostly too high, most of all in the magnets Fe and FeSn, at 1.7 and 2.6 times the measured."}, "notes": ["BoltzTraP2 interpolated the bands from 525 irreducible k-points. The sums over the Fermi surface are at 300 K, without spin–orbit coupling. The plasma frequency is Drude's, unscreened. All electrons are taken to have one mean free path λ, which isn't calculated. Correlations that make electrons heavier are left out."], "structure": {"cell": {"a": 4.354, "c": 10.125}, "sites": [["Sr", "2a", 0, 0, 0], ["Rh", "2c", 0, 0.5, 0.25], ["Ir", "2d", 0, 0.5, 0.75], ["Ga", "4e", 0, 0, 0.3636]], "relaxed_in": "r²SCAN", "starting_structure": "a calculated one from the Alexandria database"}, "values": {"plasma_frequency_eV": 2.31, "rms_fermi_velocity_1e5_m_per_s": 4.55, "resistivity_times_mean_free_path_1e-16_ohm_m2": 46.1, "lowest_plasma_frequency_eV": 2.02, "highest_plasma_frequency_eV": 2.44, "resistivity_times_mean_free_path_along_best_axis_1e-16_ohm_m2": 42.7, "resistivity_times_mean_free_path_along_worst_axis_1e-16_ohm_m2": 55.0}, "ground_state": {"method": "r²SCAN", "program": "dft", "energy_above_hull_meV_per_atom": 13, "magnetic_order": "none"}, "notes_on_the_results": {"notes": ["The plasma frequency is 2.44 eV in the ab plane and 2.02 along c, with a root mean square of 2.31. On their own k-mesh, these sums have 0.19 states per eV and atom at the Fermi level.", "The resistivity times λ is 42.7 × 10⁻¹⁶ Ω m² in the ab plane and 55.0 along c, with a harmonic mean of 46.1."]}, "run_times": {"this_property": ["r²SCAN single point with band energies, 4 runs (5 atoms, 512 k-points): from 15 s (bands at 89 k-points) to 33 s (bands at 320 k-points) on 4 vCPUs (AMD EPYC), summing to 96 s.", "r²SCAN single point with band energies (5 atoms, 512 k-points, bands at 525 k-points): 14 s on 16 vCPUs (AMD EPYC).", "BoltzTraP2, band interpolation and Boltzmann transport, 3 runs (5 atoms, 4 bands): from 8 s (89 irreducible k-points) to 8 s (525 irreducible k-points) on 4 vCPUs (AMD EPYC), summing to 24 s.", "Together these used 12 vCPU-minutes."]}}